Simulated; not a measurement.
{"material": "amorphous Al₇₀Mg₂₄Hf₆ oxide", "nominal_atomic_percent": {"Al": 29.05, "Hf": 2.49, "Mg": 9.96, "O": 58.51}, "how_its_cells_were_made": "The learned potential PET-MAD-S 1.6 cooled 6 melts of about 100 atoms (starting temperature 3100 to 3600 K) at 68 to 78 K/ps, with its pressure corrected to DFT's, to 45% of their starting temperature, and then to 300 K in a few ps. VASP, in r²SCAN+rVV10 without spin, then relaxed each glass's atoms and volume at 0 K. Springs kept the hot anions from pairing. So fast a quench leaves more disorder than a real glass has, and the composition may really crystallise or unmix.", "cell": "Number 6 of 6. One cell's values scatter about the glass's.", "atoms_in_the_cell": {"Al": 28, "Hf": 3, "Mg": 10, "O": 58}, "structure": {"method": "A learned potential's quench, last relaxed in r²SCAN+rVV10 by our DFT code.", "cubic_cell_side_angstrom": 10.46, "positions_angstrom": {"Al": [[9.03, 4.71, 3.2], [8.43, 1.94, 3.96], [3.4, 0.76, 8.86], [1.28, 8.14, 4.24], [0.79, 8.07, 9.52], [9.06, 9.2, 3.06], [6.65, 0.49, 2.29], [2.26, 8.55, 1.44], [3.4, 3.87, 8.1], [5.24, 2.07, 4.65], [8.73, 5.62, 8.25], [10.39, 3.11, 1.35], [1.82, 9.43, 6.83], [4.92, 7.04, 5.18], [7.98, 1.65, 10.11], [5.85, 5.69, 7.66], [0.42, 0.4, 0.29], [8.5, 9.02, 10.31], [6.2, 4.44, 3.44], [3.09, 0.84, 0.97], [10.33, 3.25, 9.01], [1.51, 5.72, 3.06], [3.36, 4.54, 5.36], [10.22, 1.12, 6.47], [5.35, 2.8, 0.71], [2.48, 1.77, 5.99], [6.26, 8.61, 7.78], [1.86, 5.19, 0.03]], "Hf": [[6.47, 5.45, 0.27], [6.57, 7.65, 2.83], [5.14, 8.71, 10.43]], "Mg": [[7.84, 6.58, 5.42], [9.53, 6.44, 0.94], [10.34, 5.46, 6.04], [9.18, 8.69, 7.24], [1.28, 0.69, 3.5], [7.26, 0.87, 6.76], [4.0, 10.01, 4.02], [6.03, 2.96, 7.93], [3.5, 3.85, 2.6], [3.44, 7.15, 8.68]], "O": [[3.99, 2.39, 8.79], [0.74, 6.55, 10.35], [2.43, 9.07, 5.2], [8.29, 5.92, 9.97], [5.62, 7.01, 1.2], [6.94, 2.89, 3.87], [0.12, 9.84, 6.67], [7.44, 9.44, 6.87], [2.7, 0.47, 7.26], [8.7, 8.27, 1.49], [10.15, 4.64, 7.98], [2.55, 3.44, 6.58], [7.67, 5.49, 2.28], [7.31, 4.79, 7.66], [5.96, 3.76, 9.85], [3.26, 7.98, 0.13], [2.83, 5.24, 9.03], [5.55, 0.71, 3.56], [7.31, 1.59, 8.56], [2.01, 7.47, 2.75], [9.17, 2.92, 10.43], [8.28, 0.38, 3.01], [9.04, 6.8, 6.96], [5.44, 6.47, 9.18], [6.98, 8.75, 9.48], [2.54, 5.18, 1.61], [4.68, 3.81, 4.31], [6.7, 1.65, 0.95], [6.03, 7.15, 6.63], [3.5, 6.26, 5.66], [5.48, 4.24, 1.81], [1.84, 8.21, 8.12], [0.0, 1.83, 8.05], [5.7, 1.86, 6.3], [0.24, 9.42, 3.54], [10.42, 5.13, 2.17], [4.36, 0.16, 10.33], [9.61, 8.44, 9.12], [4.75, 4.48, 7.16], [9.38, 2.98, 2.87], [1.99, 0.79, 9.99], [8.73, 1.44, 5.6], [2.19, 4.4, 4.03], [2.82, 10.09, 2.25], [8.12, 8.08, 4.05], [3.46, 1.42, 4.62], [0.86, 9.15, 0.52], [9.08, 0.25, 0.05], [0.74, 1.49, 1.69], [8.84, 5.0, 4.86], [5.07, 8.35, 4.03], [6.12, 6.06, 4.24], [3.82, 2.32, 1.43], [0.93, 1.53, 5.24], [4.63, 8.89, 8.35], [0.67, 6.56, 4.61], [6.23, 9.38, 1.65], [0.98, 3.66, 10.39]]}}, "density": {"method": "The volume that VASP's r²SCAN+rVV10 gave after the learned potential's quench.", "known_error": "It was 4% from the measured density (root mean square) in 45 oxide glasses and dense films.", "g_per_cm3": 3.57}, "thermal_conductivity": {"method": "Calculated by the harmonic theory of Allen and Feldman, in r²SCAN+rVV10 without spin, by our plane-wave PAW DFT code. That relaxed the cell's atoms again at its volume, to 0.003 eV/Å, and found its force constants by perturbation theory, at 500 eV and Γ. They were interpolated to 4×4×4 wavevectors, with the long-ranged forces of the Born charges. A mode's diffusivity sums its couplings to the others by the heat flux, and we gave that sum's delta function a Gaussian's standard deviation of 1.4 meV, which is four spacings of the lower half of the modes. The modes have Bose–Einstein statistics, and the structure is frozen at every temperature. Anharmonicity, the long free paths of sound waves, any electrons' heat and a film's interfaces are left out.", "known_error": "It usually reads low, and it failed its check on films. For about 55 bulk oxide glasses at room temperature, it gave a median 0.8 of the measured value, and 0.65 to 1.1 for eight in ten. About a quarter of those were measured as diffusivities, which we multiplied by our own heat capacities. For 19 oxide and nitride films the median was 0.8 too, but that range was 0.5 to 1.6, and it predicted the changes between one laboratory's films no better than assuming none. In–Zn and In–Ga–Zn oxides read 0.45 to 0.75, and no oxide of Hf or Zr could be checked. Other temperatures are nearly unchecked, and the cold values can be much lower still, as Si₃N₄'s was at 100 K.", "at_300_k_w_per_m_k": 1.26, "along_x_y_and_z_at_300_k_w_per_m_k": [1.15, 1.35, 1.29], "by_temperature_w_per_m_k": {"100 K": 0.515, "150 K": 0.801, "200 K": 1.01, "250 K": 1.16, "300 K": 1.26, "400 K": 1.4, "500 K": 1.48, "600 K": 1.53}}, "dielectric_response": {"method": "Perturbation theory in r²SCAN+rVV10 by our DFT code, on a shifted 2×2×2 mesh, with the ions' part from the harmonic modes at Γ. One soft mode can dominate that part in a cell.", "known_error": "These weren't themselves checked against measurements. In 356 oxide cells both constants were a median 2% above those of a method in VASP, whose static constant erred by about 25% against measured oxides. That one was 1.6 to 1.8 times too high for five of nine films with much La or Zr, and only 0.4 to 0.6 of the four highest measured constants, those of Nb₂O₅, SrTa₂O₆, LaLuO₃ and a bismuth borate.", "electronic_dielectric_constant": 2.87, "static_dielectric_constant": 9.36, "mean_born_charges_e": {"Al": 2.66, "Hf": 4.31, "Mg": 2.02, "O": -1.86}}, "run_times": ["r²SCAN+rVV10 relaxation, perturbation theory with a field and Allen–Feldman sums in our DFT code (99 atoms): 384 s on 16 vCPUs (AMD EPYC)."]}